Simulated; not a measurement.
{"formula": "Sr4SnTe5", "space_group": "I4/mmm", "property": "relaxed structure and formation energy", "method": {"name": "r²SCAN+rVV10", "program": "dft", "known_error": "On compounds with a large volume per atom in our tests, it missed measured formation enthalpies by 0.06 eV per atom and volumes by 1.7% on average. Its competing phases and elements may have used any of our builds. Put on one zero, their energies agreed within 0.13 meV per atom in nine of ten, but about one magnetic run in fifty ended in another state."}, "notes": ["The values with spin–orbit coupling rest on a further run, with no atom moved. All the others leave it out.", "The hull is built from a list of measured and predicted phases of these elements, in the same method. Most of those were relaxed by a learned potential and then loosely by DFT, which in a few left the potential's cell as it was.", "A label such as Sr1 counts that element's sites, in the structure's order.", "The formation energy is relative to fcc Sr (ferromagnetic in r²SCAN+rVV10, unlike the real metal; the moments lower that metal by about 8 meV per Sr atom), grey Sn and trigonal Te.", "Our list of phases has no other structure of this formula, so none was compared.", "Without spin–orbit coupling, a narrow gap in r²SCAN+rVV10 of a compound of Sb, Te, Hg or Tl can be too wide as well as too narrow.", "With spin–orbit coupling a gap in r²SCAN+rVV10 is usually too narrow, so it needn't be nearer the real one than the gap without."], "caution": "Some of these results are doubtful; see the notes after them.", "structure": {"cell": {"a": 4.669, "c": 33.121}, "sites": [["Sr", "4e", 0, 0, 0.1994], ["Sr", "4e", 0, 0, 0.4011], ["Sn", "2a", 0, 0, 0], ["Te", "2b", 0, 0, 0.5], ["Te", "4e", 0, 0, 0.0978], ["Te", "4e", 0, 0, 0.3002]], "relaxed_in": "r²SCAN+rVV10", "before_relaxation": {"source": "a calculated one from the Alexandria database", "space_group": "I4/mmm", "cell": {"a": 4.709, "c": 33.41}, "sites": [["Sr", "4e", 0, 0, 0.1994], ["Sr", "4e", 0, 0, 0.4011], ["Sn", "2a", 0, 0, 0], ["Te", "2b", 0, 0, 0.5], ["Te", "4e", 0, 0, 0.0979], ["Te", "4e", 0, 0, 0.3002]]}}, "values": {"formation_energy_eV_per_atom": -1.669, "energy_above_hull_meV_per_atom": 20, "cohesive_energy_eV_per_atom": 4.05, "band_gap_eV": 1.01, "gap_is_direct": true, "least_direct_gap_eV": 1.01, "density_g_per_cm3": 5.09, "volume_Å3_per_atom": 36.1, "magnetic_order": "none", "formation_energy_with_spin_orbit_eV_per_atom": -1.659, "band_gap_with_spin_orbit_eV": 0.88, "least_direct_gap_with_spin_orbit_eV": 0.88, "dimensions_of_bonding": 3, "is_polar": false, "nearest_neighbours_Å": {"Sn–Te": 3.24, "Sr–Te": 3.28}, "neighbours": {"Sr1": "6 Te (4 at 3.30, 1 at 3.34 and 1 at 3.36 Å) [SrTe₆ octahedron]", "Sr2": "6 Te (1 at 3.28, 4 at 3.30 and 1 at 3.34 Å) [SrTe₆ octahedron]", "Sn": "6 Te (2 at 3.24 and 4 at 3.30 Å) [SnTe₆ octahedron]", "Te1": "2 Sr at 3.28 Å and 4 Sn at 3.30 Å", "Te2": "1 Sn at 3.24 Å and 5 Sr (4 at 3.30 and 1 at 3.36 Å)", "Te3": "6 Sr (4 at 3.30 and 2 at 3.34 Å)"}, "lowest_mixture_of_other_formulas": [{"formula": "SrTe", "space_group": "Fm-3m", "share_of_atoms": 0.8, "formation_energy_eV_per_atom": -2.04, "structure_is_from": "the Materials Project"}, {"formula": "SnTe", "space_group": "Fm-3m", "share_of_atoms": 0.2, "formation_energy_eV_per_atom": -0.283, "structure_is_from": "the Materials Project"}], "energy_above_that_mixture_meV_per_atom": 20}, "notes_on_the_results": {"notes": ["A learned potential took the relaxation's first steps, and DFT finished it. Its relaxation looked for no distortion of lower symmetry, except any that an order of spins or orbitals brings. A separate calculation of its harmonic phonons, in the same method, gave an imaginary mode. That may mean that the crystal would distort at 0 K. These values are for the structure as given.", "Through its 6 Te, Sr1 shares edges with 12 Sr, and corners with 5 Sr (Sr–Te–Sr 180°) and 1 Sn. Through its 6 Te, Sr2 shares edges with 8 Sr and 4 Sn, and corners with 6 Sr (Sr–Te–Sr 179 to 180°). Through its 6 Te, Sn shares edges with 8 Sr and 4 Sn, and corners with 2 Sr and 4 Sn (Sn–Te–Sn 180°).", "The relaxed crystal is itself among the listed phases, one from Alexandria.", "No moments survive from a start with parallel spins.", "The band gap is direct, at the zone-boundary point k = (0.5, 0, 0.5). Here k is in the reciprocal axes of the conventional cell."]}, "run_times": {"relaxation_and_ground_state": ["The learned potential PET-MAD, first guess at the structure, which DFT may not use (10 atoms): 13 s on 4 vCPUs (AMD EPYC).", "r²SCAN+rVV10 single point, 2 runs (10 atoms, 25 k-points): 8 s and 16 s (spin-polarised) on 4 vCPUs (AMD EPYC).", "r²SCAN+rVV10 relaxation (10 atoms, 25 k-points, 5 steps): 16 s on 4 vCPUs (AMD EPYC).", "r²SCAN+rVV10 relaxation (10 atoms, 128 k-points, 2 steps): 9 s on 16 vCPUs (AMD EPYC).", "r²SCAN+rVV10 single point with band energies (10 atoms, 25 k-points, bands at 50 k-points): 8 s on 16 vCPUs (AMD EPYC).", "r²SCAN+rVV10 single point with band energies (10 atoms, 25 k-points, bands at 14 k-points): 15 s on 4 vCPUs (AMD EPYC).", "r²SCAN+rVV10+SOC single point with band energies, 2 runs (10 atoms, 25 k-points): 9 s (bands at 7 k-points) and 13 s (with a search for the band edges over many further k-points) on 16 vCPUs (AMD EPYC).", "Together these used 15 vCPU-minutes."]}}